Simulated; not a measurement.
{"formula": "Y6Zn23", "space_group": "Fm-3m", "property": "electric field gradients and quadrupole couplings", "method": {"name": "r²SCAN", "program": "dft", "known_error": "In our tests on 74 crystals, 83 quadrupole couplings of various elements lay typically 10% from the measured ones, and within 25% four times in five, though small ones can be far off."}, "notes": ["The gradients are for atoms at rest. Vzz is the tensor's principal value of largest size. A coupling is the size of eQVzz/h, for the isotope's tabulated quadrupole moment Q (Stone, IAEA, INDC(NDS)-0833, 2021). A site's number counts its element's sites in the structure's order."], "caution": "Some of these results are doubtful; see the notes after them.", "values": {"sites": {"Y": {"Vzz_1e21_V_per_m2": 7.57, "asymmetry": 0.0}, "Zn1": {"Vzz_1e21_V_per_m2": 0.0}, "Zn2": {"Vzz_1e21_V_per_m2": 2.43, "asymmetry": 0.91, "Vzz_axis": "along ⟨110⟩", "isotope": "67Zn", "quadrupole_coupling_size_MHz": 7.17, "highest_NQR_line_MHz": 1.93}, "Zn3": {"Vzz_1e21_V_per_m2": -0.86, "asymmetry": 0.0, "Vzz_axis": "along ⟨111⟩ (towards a neighbouring Zn)", "isotope": "67Zn", "quadrupole_coupling_size_MHz": 2.54, "highest_NQR_line_MHz": 0.762}, "Zn4": {"Vzz_1e21_V_per_m2": -1.11, "asymmetry": 0.0, "Vzz_axis": "along ⟨111⟩", "isotope": "67Zn", "quadrupole_coupling_size_MHz": 3.26, "highest_NQR_line_MHz": 0.979}}}, "structure": {"cell": {"a": 12.565}, "sites": [["Y", "24e", 0.2915, 0, 0], ["Zn", "4a", 0, 0, 0], ["Zn", "24d", 0, 0.25, 0.25], ["Zn", "32f", 0.1239, 0.1239, 0.1239], ["Zn", "32f", 0.3277, 0.3277, 0.3277]], "relaxed_in": "r²SCAN", "starting_structure": "a calculated one from the Materials Project"}, "ground_state": {"method": "r²SCAN", "program": "dft", "energy_above_hull_meV_per_atom": 19, "magnetic_order": "none"}, "notes_on_the_results": {"notes": ["At Zn2, a coarser mesh of k-points changes the gradient by 8%.", "At Y, a coarser mesh of k-points may change the gradient by up to a quarter, or by 0.04 × 10²¹ V/m² where it is small.", "Where the asymmetry is near 1, Vzz's sign and axis say little."]}, "run_times": {"this_property": ["r²SCAN single point with electric field gradients (29 atoms, 6×6×6 k-mesh): 14 s on 16 vCPUs (AMD EPYC).", "r²SCAN single point with electric field gradients (29 atoms, 5×5×5 k-mesh): 30 s on 4 vCPUs (AMD EPYC).", "Together these used 5.7 vCPU-minutes."]}}